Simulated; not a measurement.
{"material": "amorphous Si₅₃Al₄₇ oxynitride with 50% N", "family": "silicate glasses and oxynitrides", "design": {"base": "Si", "second": "Al", "second_percent": 47, "third": null, "third_percent": 0, "fourth": null, "fourth_percent": 0, "nitrogen": 50}, "nominal_atomic_percent": {"Al": 19.49, "N": 29.27, "O": 29.27, "Si": 21.97}, "method": "One cell of this glass, which learned potentials quenched from the melt and DFT then relaxed. One cell's values scatter about the glass's. Springs kept the hot anions from pairing. So fast a quench leaves more disorder than a real glass has, and the composition may really crystallise or unmix. VASP then calculated the cells in r²SCAN+rVV10 at one k-point, without spin. A cell counts as relaxed if no force is over 0.15 eV/Å. A learned potential proposes how the ions follow a strain or a field, and directions in which it slides are pinned. That can leave one cell's modulus a fifth too high. The moduli are Voigt's averages, an upper bound. Neighbours are counted within 1.32 times the cation's usual distance to its three nearest anions, and their means are over the cations. The mean bond length averages each kind of bond's median. The formation energy is from the elements' crystals and molecules, whose runs had their own cutoff and k-meshes, with no correction. The electrons' responses are plain r²SCAN's. The spectrum is of independent electrons on a finer mesh, with the empty bands raised by HSE06's shift. Tauc's line is fitted where α is 30,000 to 200,000 per cm, and no gap is given where it ends well below the cells' lowest transitions. The index is at 633 nm, from ε∞ in a finite field, with that spectrum's dispersion.", "check_against_measurements": {"summary": "Against measurements on dense films and bulk glasses of oxides and oxynitrides, this method's mean error, and its root-mean-square error in a change, were: density 1% low and 5% (45 cases); Young's modulus 18% low and 21% (29 cases); index 1% high and 3% (34 cases); dielectric constant κ 3% low and 37% (76 cases); Tauc gap 13% low and 23% (31 cases, and 1 with no value). Over amorphous materials of all sorts, they were 1% high and 2% for 50 bond lengths, and 1% high and 13% for 53 coordination numbers. No formation energy or thermal conductivity was compared.", "properties": {"density": {"bar": "met", "least_change_taken_as_resolved": "12%"}, "Young's modulus": {"bar": "missed, with an error in a change of 21% (23% among films), against a bar of 11% and 64% for predicting no change", "least_change_taken_as_resolved": "26%"}, "refractive index": {"bar": "missed, with an error in a change of 4.1% among films, against a bar of 3.5% and 19% for predicting no change", "least_change_taken_as_resolved": "7%"}, "dielectric constant κ": {"bar": "missed, with an error in a change of 37% (45% among films), against a bar of 15% and 90% for predicting no change", "least_change_taken_as_resolved": "57%"}, "Tauc gap": {"bar": "missed, with an error in a change of 23%, against a bar of 9% and 39% for predicting no change", "least_change_taken_as_resolved": "26%"}, "mean bond length": {"bar": "missed, with an error in a change of 2.7% among films, against a bar of 2% and 22% for predicting no change", "least_change_taken_as_resolved": "4%"}, "mean coordination number": {"bar": "missed, with an error in a change of 13% (15% among films), against a bar of 10% and 69% for predicting no change", "least_change_taken_as_resolved": "17%"}}}, "atoms_in_the_cell": {"Al": 19, "N": 29, "O": 29, "Si": 22}, "density_g_per_cm3": 3.013, "youngs_modulus_gpa": 182.641, "mean_coordination": 4.146, "mean_bond_length_angstrom": 1.773, "formation_energy_ev_per_atom": -2.045, "bulk_modulus_gpa": 126.226, "shear_modulus_gpa": 72.543, "failures": [], "structure_from_the_learned_potential": {"cubic_cell_side_angstrom": 10.339, "positions_angstrom": {"Al": [[10.13, 6.111, 3.948], [4.505, 0.59, 7.939], [6.263, 7.4, 6.644], [0.321, 3.636, 2.209], [7.033, 1.575, 7.349], [3.71, 5.72, 7.391], [0.591, 8.22, 6.321], [8.889, 3.173, 6.511], [5.964, 9.657, 2.579], [3.609, 8.427, 5.428], [5.92, 10.31, 5.52], [8.995, 0.812, 2.918], [9.107, 0.061, 6.869], [3.3, 3.123, 1.443], [4.069, 1.783, 4.859], [3.002, 3.452, 8.441], [4.354, 8.124, 8.374], [0.247, 9.261, 8.883], [1.249, 1.433, 8.132]], "N": [[1.777, 8.966, 5.066], [9.503, 4.452, 3.368], [3.755, 8.248, 3.562], [4.551, 3.542, 5.049], [9.787, 4.179, 0.609], [3.616, 6.382, 1.473], [6.074, 7.843, 2.176], [8.023, 9.41, 2.952], [10.289, 1.701, 1.709], [8.819, 9.398, 8.413], [1.245, 6.861, 2.997], [2.214, 1.56, 4.699], [5.381, 0.662, 3.885], [6.047, 0.727, 1.368], [3.529, 6.684, 9.13], [2.009, 4.223, 2.169], [5.177, 1.617, 6.581], [1.291, 10.092, 10.178], [3.083, 1.539, 8.688], [1.915, 5.276, 7.829], [2.837, 1.345, 1.095], [1.467, 9.824, 2.699], [4.532, 4.166, 7.7], [1.096, 6.333, 0.241], [6.396, 0.528, 8.841], [4.92, 3.172, 2.465], [9.577, 4.684, 7.138], [4.388, 7.205, 6.605], [1.147, 7.899, 8.064]], "O": [[8.822, 6.857, 1.338], [10.02, 0.454, 4.296], [8.64, 7.038, 4.047], [3.419, 4.136, 10.186], [7.666, 2.214, 2.98], [8.242, 1.8, 0.048], [7.317, 4.338, 1.466], [4.832, 5.847, 3.706], [7.468, 8.876, 0.264], [0.431, 6.556, 5.677], [3.916, 9.631, 9.213], [8.793, 1.757, 7.553], [4.437, 9.697, 6.423], [9.158, 6.393, 9.198], [1.466, 4.402, 5.291], [6.85, 4.414, 4.005], [7.497, 0.401, 6.068], [0.57, 0.048, 7.306], [1.735, 2.741, 7.072], [10.053, 2.57, 5.387], [5.701, 5.564, 10.269], [5.913, 2.866, 10.091], [0.399, 2.284, 9.349], [7.652, 4.39, 9.039], [6.692, 8.502, 5.258], [6.166, 8.309, 8.27], [7.39, 6.227, 7.103], [7.043, 3.284, 6.6], [9.299, 8.879, 5.747]], "Si": [[7.312, 9.3, 9.042], [4.103, 5.67, 0.025], [8.24, 8.495, 4.513], [2.878, 0.435, 9.972], [6.655, 1.423, 10.294], [1.274, 0.166, 4.282], [1.302, 0.57, 1.391], [5.936, 1.813, 2.661], [9.685, 2.552, 0.161], [1.293, 2.79, 5.489], [7.967, 3.994, 2.932], [2.022, 8.326, 3.363], [1.973, 5.894, 1.768], [1.741, 6.615, 8.98], [9.751, 5.871, 0.297], [6.683, 4.283, 10.317], [7.71, 8.029, 1.647], [8.421, 5.476, 8.073], [5.352, 3.349, 6.517], [5.231, 4.302, 3.746], [4.641, 7.078, 2.672], [0.744, 5.189, 6.576]]}}, "structure_relaxed_by_dft": {"cubic_cell_side_angstrom": 10.331, "positions_angstrom": {"Al": [[10.117, 6.101, 3.955], [4.507, 0.584, 7.943], [6.256, 7.394, 6.627], [0.318, 3.635, 2.215], [7.026, 1.574, 7.348], [3.705, 5.714, 7.384], [0.587, 8.221, 6.323], [8.879, 3.163, 6.489], [5.954, 9.65, 2.587], [3.607, 8.417, 5.427], [5.911, 10.309, 5.528], [8.982, 0.822, 2.922], [9.102, 0.061, 6.864], [3.294, 3.127, 1.443], [4.071, 1.774, 4.854], [2.995, 3.452, 8.432], [4.346, 8.128, 8.348], [0.244, 9.249, 8.878], [1.252, 1.434, 8.126]], "N": [[1.776, 8.958, 5.066], [9.495, 4.446, 3.373], [3.746, 8.244, 3.562], [4.553, 3.525, 5.04], [9.775, 4.175, 0.614], [3.611, 6.391, 1.463], [6.068, 7.835, 2.194], [8.016, 9.408, 2.947], [10.276, 1.703, 1.711], [8.816, 9.378, 8.4], [1.237, 6.85, 2.997], [2.217, 1.558, 4.687], [5.372, 0.666, 3.885], [6.047, 0.723, 1.37], [3.533, 6.682, 9.111], [2.005, 4.218, 2.176], [5.183, 1.613, 6.587], [1.288, 10.089, 10.17], [3.084, 1.538, 8.688], [1.913, 5.264, 7.827], [2.832, 1.346, 1.102], [1.461, 9.813, 2.7], [4.535, 4.167, 7.7], [1.098, 6.321, 0.241], [6.39, 0.516, 8.837], [4.92, 3.182, 2.444], [9.571, 4.676, 7.123], [4.385, 7.19, 6.593], [1.155, 7.897, 8.059]], "O": [[8.814, 6.852, 1.336], [10.006, 0.454, 4.296], [8.632, 7.036, 4.042], [3.411, 4.139, 10.178], [7.655, 2.215, 2.988], [8.239, 1.793, 0.041], [7.317, 4.332, 1.461], [4.808, 5.841, 3.706], [7.454, 8.855, 0.263], [0.429, 6.556, 5.677], [3.913, 9.618, 9.215], [8.79, 1.755, 7.541], [4.427, 9.686, 6.438], [9.152, 6.386, 9.186], [1.478, 4.407, 5.285], [6.836, 4.427, 3.999], [7.493, 0.395, 6.07], [0.573, 0.045, 7.3], [1.754, 2.739, 7.064], [10.06, 2.567, 5.386], [5.705, 5.563, 10.261], [5.912, 2.859, 10.076], [0.4, 2.287, 9.335], [7.652, 4.382, 9.024], [6.683, 8.503, 5.251], [6.16, 8.306, 8.247], [7.388, 6.226, 7.085], [7.042, 3.282, 6.582], [9.29, 8.871, 5.742]], "Si": [[7.31, 9.285, 9.034], [4.105, 5.673, 0.018], [8.232, 8.497, 4.503], [2.88, 0.437, 9.973], [6.651, 1.413, 10.287], [1.268, 0.165, 4.286], [1.299, 0.57, 1.395], [5.922, 1.818, 2.653], [9.68, 2.553, 0.159], [1.309, 2.791, 5.48], [7.956, 4.001, 2.935], [2.016, 8.315, 3.363], [1.974, 5.886, 1.77], [1.744, 6.61, 8.974], [9.743, 5.865, 0.297], [6.682, 4.278, 10.303], [7.698, 8.02, 1.654], [8.416, 5.471, 8.056], [5.347, 3.349, 6.512], [5.214, 4.298, 3.738], [4.631, 7.074, 2.674], [0.746, 5.187, 6.571]]}}, "run_times": ["melt and quench on the learned potential PET-MAD-S 1.6 (with VASP's single points, to correct its pressure), 6 runs (99 to 101 atoms): 4,607 to 5,759 s each on 4 vCPUs (AMD EPYC).", "r²SCAN+rVV10 relaxation in VASP, 6 runs (99 to 101 atoms): 295 to 819 s each on 16 vCPUs (AMD EPYC, Intel Xeon).", "r²SCAN response to a field in VASP, 4 runs (99 to 101 atoms): 339 to 1,164 s each on 16 vCPUs (AMD EPYC, Intel Xeon).", "r²SCAN+rVV10 force constants in VASP, 4 runs (99 to 101 atoms): 504 to 570 s each on 16 vCPUs (AMD EPYC).", "r²SCAN+rVV10 elastic constants in VASP, 6 runs (99 to 101 atoms): 549 to 1,100 s each on 16 vCPUs (AMD EPYC, Intel Xeon).", "HSE06 levels in VASP, 4 runs (99 to 101 atoms): 110 to 282 s each on 16 vCPUs (AMD EPYC).", "r²SCAN optical spectrum in VASP, 4 runs (99 to 101 atoms): 336 to 537 s each on 16 vCPUs (AMD EPYC)."]}